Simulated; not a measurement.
{"formula": "CsPdF3", "space_group": "Pm-3m", "property": "altermagnetism and spin splitting", "method": {"name": "r²SCAN", "program": "dft", "known_error": "Its classing of a given order agreed with a second analysis for all 137 antiferromagnets in our tests, so it is as sure as the calculated order and structure."}, "notes": ["In the calculated order, spins are opposed in all of the Pd–Pd pairs at 4.37 Å and in none at 6.18 Å. The real crystal's pattern can be another.", "The remaining notes are on the crystal's structure and ground state.", "r²SCAN can choose the wrong magnetic order, or give one to a crystal that really has none."], "caution": "The crystal's structure or ground state is in some doubt; see the notes after the results.", "values": {"is_altermagnet": false, "largest_spin_moment_within_a_sphere_μB": 1.25}, "structure": {"cell": {"a": 4.37}, "sites": [["Cs", "1a", 0, 0, 0], ["Pd", "1b", 0.5, 0.5, 0.5], ["F", "3c", 0, 0.5, 0.5]], "relaxed_in": "r²SCAN", "starting_structure": "a calculated one from the Open Quantum Materials Database"}, "ground_state": {"method": "r²SCAN", "program": "dft", "energy_above_hull_meV_per_atom": 0, "magnetic_order": "antiferromagnetic"}, "notes_on_the_results": {"notes": ["It isn't an altermagnet, since a translation takes one spin's atoms to the other's, which makes the two spins' bands the same at every k-point. None of the orders that were searched is one.", "The remaining notes are on the crystal's structure and ground state.", "Without a U, the gap in r²SCAN of a compound with moments on an open d shell can be several times too narrow."]}}